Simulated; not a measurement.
{"formula": "Hf0.733Ti0.267S3", "space_group": "P2_1/m", "property": "random alloy", "of": {"alloy": "Hf1-xTixS3", "x": 0.267}, "method": {"name": "r²SCAN+rVV10 on a special quasirandom cell of 120 atoms, at 0 K and without the entropy of mixing; the gap is HSE06's without spin–orbit coupling, self-consistent on one k-point, plus what a dense mesh adds in the end members, and with degenerate band edges averaged", "program": "The DFT code, and icet 4.0 for the arrangement", "known_error": "In our tests on 150 semiconductors to which it gave 1 to 4 eV, HSE06 missed the measured gap by 0.3 eV on average, and was up to about 1 eV too narrow in ionic ones; in 15 alloys, mostly of tetrahedral semiconductors, its bowing was 0.2 eV off on average."}, "notes": ["A point with no name holds a band edge of an end member, and in the alloy may lie on a valley's slope.", "The distances are means over each shared site's 8 nearest atoms.", "Coordinates of k are in the reciprocal axes of the conventional cell."], "caution": "Some of these results are doubtful; see the notes after them.", "structure": {"cell": {"a": 5.079, "b": 3.547, "c": 8.961, "beta": 97.41}, "sites": [[{"Hf": 0.733, "Ti": 0.267}, "2e", 0.2152, 0.25, 0.3464], ["S", "2e", 0.0294, 0.25, 0.8256], ["S", "2e", 0.6231, 0.25, 0.8281], ["S", "2e", 0.7379, 0.25, 0.4475]], "relaxed_in": "r²SCAN+rVV10", "starting_structure": "one between the relaxed HfS3 and TiS3, both begun in the structure of HfS3, which is a calculated one from the Materials Project"}, "values": {"band_gap_eV": 1.69, "band_gap_with_spin_orbit_eV": 1.68, "gap_type": null, "valence_top_at": "Γ", "conduction_bottom_at": "zone-boundary point k = (0, 0, 0.5)", "least_direct_gap_eV": 1.72, "gaps_to_the_conduction_edge_at_other_points_eV": {"near k = (0.2, 0, −0.05)": 1.9, "zone-boundary point k = (0.5, 0, 0)": 2.12, "zone-boundary point k = (0.5, 0, −0.5)": 2.13}, "bowing_at_this_x_eV": 0.33, "end_members_gaps_in_this_structure_eV": {"HfS3": 1.97, "TiS3": 1.08}, "mixing_energy_meV_per_atom": 5.4, "interaction_parameter_eV_per_shared_site": 0.11, "formation_energy_eV_per_atom": -1.326, "density_g_per_cm3": 4.98, "volume_Å3_per_atom": 20.01, "volume_above_vegards_law_percent": 0.4, "mean_nearest_neighbour_distances_Å": {"Hf–S": 2.61, "Ti–S": 2.54}}, "ground_state": {"method": "r²SCAN+rVV10", "program": "dft", "energy_above_hull_meV_per_atom": 5}, "notes_on_the_results": {"notes": ["The direct and indirect gaps are too close to tell which is the smaller.", "The structure is the supercell's average, in HfS3's symmetry, and the atoms lie up to 0.18 Å from its sites. A learned potential took the relaxation's first steps, and DFT finished it.", "The formation energy is relative to ω-Ti (lower in r²SCAN+rVV10 than its usual form), hcp Hf and orthorhombic S₈."]}, "run_times": {"this_property": ["r²SCAN+rVV10 single point, 2 runs (8 atoms): 5 s (40 k-points) and 16 s (60 k-points, spin-polarised) on 4 vCPUs.", "r²SCAN+rVV10 relaxation, 2 runs (8 atoms): 10 s (60 k-points, 7 steps) and 31 s (252 k-points, 4 steps) on 4 vCPUs (Intel Xeon).", "r²SCAN+rVV10 single point with band energies (8 atoms, 60 k-points, bands at 126 k-points): 14 s on 16 vCPUs (Intel Xeon).", "r²SCAN+rVV10 single point with band energies, 2 runs (8 atoms, 60 k-points): 8 s (bands at 32 k-points) and 17 s (bands at 11 k-points) on 4 vCPUs.", "r²SCAN+rVV10+SOC single point with band energies (8 atoms, 40 k-points, bands at 12 k-points): 23 s on 4 vCPUs (Intel Xeon Platinum 8488C).", "The learned potential PET-MAD, first guess at the structure, which DFT may not use (8 atoms): 10 s on 4 vCPUs (AMD EPYC).", "r²SCAN+rVV10 single point, 6 runs (8 atoms): from 4 s (80 k-points, light settings) to 7 s (80 k-points, spin-polarised, light settings) on 4 vCPUs (AMD EPYC), summing to 36 s.", "r²SCAN+rVV10 relaxation, 3 runs: from 10 s (8 atoms, 288 k-points, 3 steps) to 3.3 min (120 atoms, 2×2×2 k-mesh, 6 steps) on 16 vCPUs (Intel Xeon), summing to 3.7 min.", "r²SCAN+rVV10 single point with band energies, 2 runs: 3 s (8 atoms, 150 k-points, bands at 244 k-points) and 55 s (120 atoms, 1 k-point, bands at 5 k-points) on 16 vCPUs.", "r²SCAN+rVV10 single point with band energies, 4 runs (8 atoms): from 3 s (15 k-points, bands at 5 k-points) to 6 s (150 k-points, bands at 22 k-points) on 4 vCPUs (AMD EPYC), summing to 17 s.", "The learned potential PET-MAD, relaxations of the shaken end members, with the choice of their supercell (120 atoms): 51 s on 4 vCPUs (AMD EPYC).", "HSE06 single point with band energies, 4 runs (8 atoms, bands at 5 k-points): from 8 s (120 k-points) to 30 s (15 k-points) on 16 vCPUs, summing to 78 s.", "icet and the learned potential PET-MAD, search for a special quasirandom structure, and its relaxation to start DFT from (120 atoms): 54 s on 4 vCPUs (Intel Xeon).", "r²SCAN+rVV10+SOC single point with band energies, 2 runs (8 atoms, 15 k-points, bands at 5 k-points): 6 to 7 s each on 4 vCPUs (AMD EPYC).", "HSE06 single point with unfolded bands (120 atoms, 1 k-point, bands at 5 k-points): 74 min on 32 vCPUs (Intel Xeon).", "Together these used 41 vCPU-hours.", "Of these, the runs added for a random alloy's supercell (methods run: r²SCAN+rVV10, a learned potential, HSE06, r²SCAN+rVV10+SOC) used 41 vCPU-hours.", "A calculation may also rest on runs that weren't added for it.", "Its runs, timed or not, include those on its pure end members."]}}